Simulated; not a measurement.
{"formula": "HfZnGa", "space_group": "C2/m", "property": "plasma frequency and Fermi velocity", "method": {"name": "r²SCAN", "program": "The DFT code and BoltzTraP2 26.3.1", "known_error": "In our tests on 28 metals, its plasma frequencies missed the measured ones by 13% in the median and were mostly too high, most of all in the magnets Fe and FeSn, at 1.7 and 2.6 times the measured."}, "notes": ["BoltzTraP2 interpolated the bands from 580 irreducible k-points. The sums over the Fermi surface are at 300 K, without spin–orbit coupling. The plasma frequency is Drude's, unscreened. All electrons are taken to have one mean free path λ, which isn't calculated. Correlations that make electrons heavier are left out."], "values": {"plasma_frequency_eV": 3.91, "rms_fermi_velocity_1e5_m_per_s": 5.56, "resistivity_times_mean_free_path_1e-16_ohm_m2": 18.9, "lowest_plasma_frequency_eV": 2.97, "highest_plasma_frequency_eV": 4.83, "resistivity_times_mean_free_path_along_best_axis_1e-16_ohm_m2": 13.2, "resistivity_times_mean_free_path_along_worst_axis_1e-16_ohm_m2": 30.6}, "structure": {"cell": {"a": 9.801, "b": 4.117, "c": 6.453, "beta": 130.15}, "sites": [["Hf", "4i", 0.0435, 0, 0.2964], ["Zn", "4i", 0.3404, 0, 0.887], ["Ga", "4i", 0.3348, 0, 0.3015]], "relaxed_in": "r²SCAN", "starting_structure": "a calculated one from the Alexandria database"}, "ground_state": {"method": "r²SCAN", "program": "dft", "energy_above_hull_meV_per_atom": 17, "magnetic_order": "none"}, "notes_on_the_results": {"notes": ["The plasma frequency is 4.83 eV along c, 3.69 normal to the bc plane and 2.97 along b, with a root mean square of 3.91. On their own k-mesh, these sums have 0.31 states per eV and atom at the Fermi level.", "The resistivity times λ is 13.2 × 10⁻¹⁶ Ω m² at 3° from c, 19.9 at 3° from the normal to the bc plane and 30.6 along b, with a harmonic mean of 18.9."]}, "run_times": {"this_property": ["r²SCAN single point with band energies (6 atoms, 450 k-points, bands at 205 k-points): 44 s on 4 vCPUs (Intel Xeon).", "r²SCAN single point with band energies, 2 runs (6 atoms, 450 k-points): 11 s (bands at 320 k-points) and 14 s (bands at 580 k-points) on 16 vCPUs (Intel Xeon).", "BoltzTraP2, band interpolation and Boltzmann transport, 2 runs (6 atoms): 5 s (4 bands, 205 irreducible k-points) and 6 s (5 bands, 580 irreducible k-points) on 4 vCPUs (AMD EPYC).", "Together these used 10 vCPU-minutes."]}}